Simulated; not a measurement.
{"formula": "Ca2BiAlO6", "space_group": "P2_1/c", "property": "electronic permittivity and Born charges", "method": {"name": "HSE06 perturbation theory, with the ions held, on the structure from r²SCAN", "program": "dft", "known_error": "In our tests of HSE06 on 19 crystals without moments, the electronic permittivity was typically 2% from the measured one, and at worst 35% too low."}, "notes": ["The indices and the reflectance, at normal incidence, hold well below the gap and above the vibrations, and the polarisability is by Clausius and Mossotti's relation. A single permittivity is a mean over directions, and the single index and the reflectance follow from the mean electronic permittivity. The principal indices are listed lowest first, and the birefringence is their spread.", "Tensors have x along a and y in the plane of a and b, and a Born tensor is that of the atom at its site's listed position, with a row for each direction of the field. An element's sites are numbered in the structure's order.", "The structure's stability wasn't tested in HSE06.", "The values leave out spin–orbit coupling.", "The remaining notes are on the crystal's structure and ground state.", "The gap in r²SCAN is typically 20 to 30% too narrow, by our tests."], "structure": {"cell": {"a": 5.437, "b": 5.564, "c": 9.443, "beta": 124.83}, "sites": [["Ca", "4e", 0.2639, 0.0507, 0.751], ["Bi", "2a", 0, 0, 0], ["Al", "2d", 0.5, 0, 0.5], ["O", "4e", 0.1679, 0.0305, 0.2618], ["O", "4e", 0.2614, 0.694, 0.048], ["O", "4e", 0.3599, 0.2152, 0.0502]], "relaxed_in": "r²SCAN", "starting_structure": "a calculated one from the Alexandria database"}, "values": {"electronic_permittivity": 4.06, "refractive_index": 2.02, "principal_refractive_indices": [2.008, 2.019, 2.021], "birefringence": 0.013, "reflectance_below_the_gap": 0.113, "electronic_polarisability_Å3_per_formula_unit": 14.1, "electronic_permittivity_tensor": [[4.05, 0, 0.02], [0, 4.09, 0], [0.02, 0, 4.06]], "born_charges_e": [{"site": "Ca", "mean": 2.42, "tensor": [[2.46, -0.11, 0.1], [-0.2, 2.43, -0.01], [-0.07, -0.14, 2.38]]}, {"site": "Bi", "mean": 4.46, "tensor": [[4.46, -0.14, 0.26], [0.12, 4.47, 0.02], [-0.16, -0.02, 4.45]]}, {"site": "Al", "mean": 3.77, "tensor": [[3.71, -0.45, -0.71], [0.49, 3.84, 0.02], [0.64, -0.26, 3.75]]}, {"site": "O1", "mean": -2.18, "tensor": [[-1.95, -0.04, -0.02], [-0.14, -1.73, 0], [-0.12, 0.06, -2.85]]}, {"site": "O2", "mean": -2.17, "tensor": [[-2.34, 0.5, 0.06], [0.58, -2.38, 0.09], [-0.02, 0.04, -1.8]]}, {"site": "O3", "mean": -2.19, "tensor": [[-2.26, -0.53, 0.09], [-0.48, -2.48, 0.11], [-0.03, 0.13, -1.84]]}]}, "ground_state": {"method": "r²SCAN", "program": "dft", "energy_above_hull_meV_per_atom": 16, "magnetic_order": "none"}, "run_times": {"this_property": ["HSE06 single point (20 atoms, 24 k-points): 11 s on 16 vCPUs (AMD EPYC).", "HSE06 DFPT permittivity and Born charges with their ground state (20 atoms, 24 k-points, further k-points of its own for the field's response): 3.7 min on 16 vCPUs (Intel Xeon).", "Together these used 62 vCPU-minutes."]}}